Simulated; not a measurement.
{"material": "amorphous Ti₀.₆Hf₀.₄O₁.₄₅N₀.₃₆ on 4H-SiC", "family": "amorphous insulators on GaN and silicon carbide", "design": {"channel": "4H-SiC", "host": "Ti", "guest": "Hf", "share": 0.4, "nitrogen": 0.2}, "what": "one periodic stack of amorphous Ti₀.₆Hf₀.₄O₁.₄₅N₀.₃₆ and 4H-SiC(0001), with two interfaces", "formula": "Hf14Ti21C120H24N14O61Si120", "method": "Quenched from the melt with the learned potential PET-MAD, and partly relaxed in r²SCAN with the channel's inner planes held. The barriers use this stack's line-up, HSE06 edges for the channel, and dielectric-dependent PBE0 edges for the vibrating glass. The channel is two mirrored halves, whose backs are capped with hydrogen and face each other across a gap.", "check_against_measurements": {"summary": "Barriers for holes were compared with 18 photoemission values from three groups, mostly of simple oxides on GaN. A change of insulator within one group's values was 0.63 eV off, against 1.03 eV for predicting no change, but among the metal oxides alone it was hardly better than predicting no change. Barriers for electrons failed the same check (1.6 eV off, no better than no change), and oxynitrides, the interface's own dipole and the other properties are unchecked.", "properties": {"barrier for holes": {"bar": "missed, with an error in a change of 0.63 eV, where 0.5 was allowed and predicting no change gives 1.03", "least_change_taken_as_resolved": "0.65 eV"}}, "failed": {"barrier for electrons": "an error in a change of 1.63 eV, against a bar of 0.50 and 1.60 for predicting no change"}}, "known_limit": "Against 12 measured cases on GaN and SiC, ten of this method's conduction edges were within about 0.8 eV, as often high as low. MgO's was about 3 eV too low, and that of an oxide of Al and Ti 1.5 eV too high. So a change in the barrier for electrons between insulators was no better than predicting none.", "caveats": ["By our own rule, a cell is partly crystallised if its cations' strongest Bragg peak is over half a perfect crystal's. Glassy ones have 0.15 to 0.4 of it, and some lie between.", "The hybrid's gaps of these glasses can miss those of real films by about 2 eV either way. Silica's is 9.9 eV against a measured 8.9 (Afanas'ev and Stesmans, 2000), and MgO's barriers on GaN are 2.3 eV for holes and 0.1 for electrons, against a measured 1.2 and 2.8 (Supardan and colleagues, 2019)."], "quench_ps": 14.1, "partly_crystallised": false, "strongest_bragg_peak_of_the_cations": 0.291, "barriers_ev": {"electrons": -0.439, "holes": 0.883}, "r2scan_gap_at_one_k_point_ev": 1.747, "largest_force_left_ev_angstrom": 0.112, "structure_from_learned_potential": {"lattice_angstrom": [[9.228, 5.328, 0.0], [-9.228, 5.328, 0.0], [0.0, 0.0, 43.14]], "sites_fractional": [["Si", 0.9979, 0.5005, 0.6351], ["Si", 0.167, 0.8375, 0.6368], ["Si", 0.0014, 0.0034, 0.6372], ["Si", 0.1624, 0.3325, 0.6357], ["Si", 0.3359, 0.6683, 0.6368], ["Si", 0.3336, 0.1678, 0.6355], ["Si", 0.5021, 0.5048, 0.6356], ["Si", 0.6657, 0.836, 0.6344], ["Si", 0.4982, 0.0043, 0.6347], ["Si", 0.6683, 0.3375, 0.6345], ["Si", 0.8346, 0.6689, 0.6359], ["Si", 0.833, 0.1694, 0.634], ["C", 0.1675, 0.6684, 0.6223], ["C", 0.3324, 0.002, 0.6205], ["C", 0.167, 0.1679, 0.6213], ["C", 0.3323, 0.4998, 0.6217], ["C", 0.4989, 0.8365, 0.6206], ["C", 0.5002, 0.336, 0.6214], ["C", 0.6683, 0.6699, 0.6207], ["C", 0.835, 0.0028, 0.6212], ["C", 0.6667, 0.1697, 0.6203], ["C", 0.8336, 0.5028, 0.6201], ["C", 0.9996, 0.8365, 0.6216], ["C", 0.9987, 0.3352, 0.6202], ["Si", 0.167, 0.6671, 0.5777], ["Si", 0.3328, 0.0, 0.577], ["Si", 0.1666, 0.1665, 0.5773], ["Si", 0.333, 0.4998, 0.5774], ["Si", 0.4993, 0.8337, 0.577], ["Si", 0.4998, 0.3338, 0.5771], ["Si", 0.6671, 0.6672, 0.577], ["Si", 0.834, 0.0003, 0.5771], ["Si", 0.6667, 0.1672, 0.5766], ["Si", 0.8334, 0.5006, 0.5767], ["Si", 0.9998, 0.8341, 0.5775], ["Si", 0.9998, 0.3338, 0.5767], ["C", 0.1667, 0.5, 0.5624], ["C", 0.3333, 0.8333, 0.5624], ["C", 0.1667, 1.0, 0.5624], ["C", 0.3333, 0.3333, 0.5624], ["C", 0.5, 0.6667, 0.5624], ["C", 0.5, 0.1667, 0.5624], ["C", 0.6667, 0.5, 0.5624], ["C", 0.8333, 0.8333, 0.5624], ["C", 0.6667, 1.0, 0.5624], ["C", 0.8333, 0.3333, 0.5624], ["C", 0.0, 0.6667, 0.5624], ["C", 0.0, 0.1667, 0.5624], ["Si", 0.1667, 0.5, 0.5185], ["Si", 0.3333, 0.8333, 0.5185], ["Si", 0.1667, 1.0, 0.5185], ["Si", 0.3333, 0.3333, 0.5185], ["Si", 0.5, 0.6667, 0.5185], ["Si", 0.5, 0.1667, 0.5185], ["Si", 0.6667, 0.5, 0.5185], ["Si", 0.8333, 0.8333, 0.5185], ["Si", 0.6667, 1.0, 0.5185], ["Si", 0.8333, 0.3333, 0.5185], ["Si", 0.0, 0.6667, 0.5185], ["Si", 0.0, 0.1667, 0.5185], ["C", 0.1667, 0.6667, 0.5039], ["C", 0.3333, 0.0, 0.5039], ["C", 0.1667, 0.1667, 0.5039], ["C", 0.3333, 0.5, 0.5039], ["C", 0.5, 0.8333, 0.5039], ["C", 0.5, 0.3333, 0.5039], ["C", 0.6667, 0.6667, 0.5039], ["C", 0.8333, 0.0, 0.5039], ["C", 0.6667, 0.1667, 0.5039], ["C", 0.8333, 0.5, 0.5039], ["C", 0.0, 0.8333, 0.5039], ["C", 0.0, 0.3333, 0.5039], ["Si", 0.1667, 0.6667, 0.4601], ["Si", 0.3333, 0.0, 0.4601], ["Si", 0.1667, 0.1667, 0.4601], ["Si", 0.3333, 0.5, 0.4601], ["Si", 0.5, 0.8333, 0.4601], ["Si", 0.5, 0.3333, 0.4601], ["Si", 0.6667, 0.6667, 0.4601], ["Si", 0.8333, 0.0, 0.4601], ["Si", 0.6667, 0.1667, 0.4601], ["Si", 0.8333, 0.5, 0.4601], ["Si", 0.0, 0.8333, 0.4601], ["Si", 0.0, 0.3333, 0.4601], ["C", 1.0, 0.5, 0.4457], ["C", 0.1667, 0.8333, 0.4457], ["C", 0.0, 0.0, 0.4457], ["C", 0.1667, 0.3333, 0.4457], ["C", 0.3333, 0.6667, 0.4457], ["C", 0.3333, 0.1667, 0.4457], ["C", 0.5, 0.5, 0.4457], ["C", 0.6667, 0.8333, 0.4457], ["C", 0.5, 1.0, 0.4457], ["C", 0.6667, 0.3333, 0.4457], ["C", 0.8333, 0.6667, 0.4457], ["C", 0.8333, 0.1667, 0.4457], ["Si", 1.0, 0.5, 0.4018], ["Si", 0.1667, 0.8333, 0.4018], ["Si", 0.0, 0.0, 0.4018], ["Si", 0.1667, 0.3333, 0.4018], ["Si", 0.3333, 0.6667, 0.4018], ["Si", 0.3333, 0.1667, 0.4018], ["Si", 0.5, 0.5, 0.4018], ["Si", 0.6667, 0.8333, 0.4018], ["Si", 0.5, 1.0, 0.4018], ["Si", 0.6667, 0.3333, 0.4018], ["Si", 0.8333, 0.6667, 0.4018], ["Si", 0.8333, 0.1667, 0.4018], ["C", 0.1667, 0.6667, 0.3872], ["C", 0.3333, 0.0, 0.3872], ["C", 0.1667, 0.1667, 0.3872], ["C", 0.3333, 0.5, 0.3872], ["C", 0.5, 0.8333, 0.3872], ["C", 0.5, 0.3333, 0.3872], ["C", 0.6667, 0.6667, 0.3872], ["C", 0.8333, 0.0, 0.3872], ["C", 0.6667, 0.1667, 0.3872], ["C", 0.8333, 0.5, 0.3872], ["C", 0.0, 0.8333, 0.3872], ["C", 0.0, 0.3333, 0.3872], ["H", 0.1667, 0.6667, 0.3624], ["H", 0.3333, 0.0, 0.3624], ["H", 0.1667, 0.1667, 0.3624], ["H", 0.3333, 0.5, 0.3624], ["H", 0.5, 0.8333, 0.3624], ["H", 0.5, 0.3333, 0.3624], ["H", 0.6667, 0.6667, 0.3624], ["H", 0.8333, 0.0, 0.3624], ["H", 0.6667, 0.1667, 0.3624], ["H", 0.8333, 0.5, 0.3624], ["H", 0.0, 0.8333, 0.3624], ["H", 0.0, 0.3333, 0.3624], ["Si", 0.9969, 0.5028, 0.9993], ["Si", 0.1651, 0.835, 0.0005], ["Si", 0.0003, 0.0, 0.0002], ["Si", 0.1634, 0.3385, 0.9995], ["Si", 0.3316, 0.6702, 0.0001], ["Si", 0.3339, 0.1643, 0.9991], ["Si", 0.4966, 0.4969, 0.0003], ["Si", 0.6621, 0.8316, 0.0002], ["Si", 0.5022, 0.0025, 0.9996], ["Si", 0.6684, 0.3356, 0.9995], ["Si", 0.8325, 0.6695, 0.0008], ["Si", 0.8349, 0.1677, 0.9987], ["C", 0.1649, 0.6676, 0.0145], ["C", 0.3345, 0.0005, 0.0144], ["C", 0.1684, 0.171, 0.0132], ["C", 0.3321, 0.5021, 0.0137], ["C", 0.4977, 0.8351, 0.0145], ["C", 0.4991, 0.3319, 0.0139], ["C", 0.6631, 0.665, 0.0148], ["C", 0.8318, 0.9996, 0.0139], ["C", 0.668, 0.1683, 0.0138], ["C", 0.8317, 0.5017, 0.0147], ["C", 0.9993, 0.8343, 0.0155], ["C", 0.9978, 0.3354, 0.0144], ["Si", 0.1662, 0.6667, 0.0583], ["Si", 0.3337, 0.0002, 0.0583], ["Si", 0.1672, 0.1677, 0.0578], ["Si", 0.333, 0.5003, 0.0582], ["Si", 0.4994, 0.8338, 0.0584], ["Si", 0.5, 0.333, 0.0582], ["Si", 0.6661, 0.6663, 0.0584], ["Si", 0.833, 1.0, 0.058], ["Si", 0.6671, 0.167, 0.058], ["Si", 0.8331, 0.5001, 0.0583], ["Si", 0.9998, 0.8333, 0.0587], ["Si", 0.9994, 0.3335, 0.0582], ["C", 0.1667, 0.5, 0.0728], ["C", 0.3333, 0.8333, 0.0728], ["C", 0.1667, 1.0, 0.0728], ["C", 0.3333, 0.3333, 0.0728], ["C", 0.5, 0.6667, 0.0728], ["C", 0.5, 0.1667, 0.0728], ["C", 0.6667, 0.5, 0.0728], ["C", 0.8333, 0.8333, 0.0728], ["C", 0.6667, 1.0, 0.0728], ["C", 0.8333, 0.3333, 0.0728], ["C", 0.0, 0.6667, 0.0728], ["C", 0.0, 0.1667, 0.0728], ["Si", 0.1667, 0.5, 0.1167], ["Si", 0.3333, 0.8333, 0.1167], ["Si", 0.1667, 1.0, 0.1167], ["Si", 0.3333, 0.3333, 0.1167], ["Si", 0.5, 0.6667, 0.1167], ["Si", 0.5, 0.1667, 0.1167], ["Si", 0.6667, 0.5, 0.1167], ["Si", 0.8333, 0.8333, 0.1167], ["Si", 0.6667, 1.0, 0.1167], ["Si", 0.8333, 0.3333, 0.1167], ["Si", 0.0, 0.6667, 0.1167], ["Si", 0.0, 0.1667, 0.1167], ["C", 0.1667, 0.6667, 0.1313], ["C", 0.3333, 0.0, 0.1313], ["C", 0.1667, 0.1667, 0.1313], ["C", 0.3333, 0.5, 0.1313], ["C", 0.5, 0.8333, 0.1313], ["C", 0.5, 0.3333, 0.1313], ["C", 0.6667, 0.6667, 0.1313], ["C", 0.8333, 0.0, 0.1313], ["C", 0.6667, 0.1667, 0.1313], ["C", 0.8333, 0.5, 0.1313], ["C", 0.0, 0.8333, 0.1313], ["C", 0.0, 0.3333, 0.1313], ["Si", 0.1667, 0.6667, 0.1751], ["Si", 0.3333, 0.0, 0.1751], ["Si", 0.1667, 0.1667, 0.1751], ["Si", 0.3333, 0.5, 0.1751], ["Si", 0.5, 0.8333, 0.1751], ["Si", 0.5, 0.3333, 0.1751], ["Si", 0.6667, 0.6667, 0.1751], ["Si", 0.8333, 0.0, 0.1751], ["Si", 0.6667, 0.1667, 0.1751], ["Si", 0.8333, 0.5, 0.1751], ["Si", 0.0, 0.8333, 0.1751], ["Si", 0.0, 0.3333, 0.1751], ["C", 1.0, 0.5, 0.1896], ["C", 0.1667, 0.8333, 0.1896], ["C", 0.0, 0.0, 0.1896], ["C", 0.1667, 0.3333, 0.1896], ["C", 0.3333, 0.6667, 0.1896], ["C", 0.3333, 0.1667, 0.1896], ["C", 0.5, 0.5, 0.1896], ["C", 0.6667, 0.8333, 0.1896], ["C", 0.5, 1.0, 0.1896], ["C", 0.6667, 0.3333, 0.1896], ["C", 0.8333, 0.6667, 0.1896], ["C", 0.8333, 0.1667, 0.1896], ["Si", 1.0, 0.5, 0.2335], ["Si", 0.1667, 0.8333, 0.2335], ["Si", 0.0, 0.0, 0.2335], ["Si", 0.1667, 0.3333, 0.2335], ["Si", 0.3333, 0.6667, 0.2335], ["Si", 0.3333, 0.1667, 0.2335], ["Si", 0.5, 0.5, 0.2335], ["Si", 0.6667, 0.8333, 0.2335], ["Si", 0.5, 1.0, 0.2335], ["Si", 0.6667, 0.3333, 0.2335], ["Si", 0.8333, 0.6667, 0.2335], ["Si", 0.8333, 0.1667, 0.2335], ["C", 0.1667, 0.6667, 0.2481], ["C", 0.3333, 0.0, 0.2481], ["C", 0.1667, 0.1667, 0.2481], ["C", 0.3333, 0.5, 0.2481], ["C", 0.5, 0.8333, 0.2481], ["C", 0.5, 0.3333, 0.2481], ["C", 0.6667, 0.6667, 0.2481], ["C", 0.8333, 0.0, 0.2481], ["C", 0.6667, 0.1667, 0.2481], ["C", 0.8333, 0.5, 0.2481], ["C", 0.0, 0.8333, 0.2481], ["C", 0.0, 0.3333, 0.2481], ["H", 0.1667, 0.6667, 0.2729], ["H", 0.3333, 0.0, 0.2729], ["H", 0.1667, 0.1667, 0.2729], ["H", 0.3333, 0.5, 0.2729], ["H", 0.5, 0.8333, 0.2729], ["H", 0.5, 0.3333, 0.2729], ["H", 0.6667, 0.6667, 0.2729], ["H", 0.8333, 0.0, 0.2729], ["H", 0.6667, 0.1667, 0.2729], ["H", 0.8333, 0.5, 0.2729], ["H", 0.0, 0.8333, 0.2729], ["H", 0.0, 0.3333, 0.2729], ["O", 0.151, 0.1817, 0.7239], ["Ti", 0.7649, 0.9296, 0.8785], ["O", 0.8289, 0.1683, 0.673], ["Ti", 0.0059, 0.1894, 0.7027], ["O", 0.4245, 0.3544, 0.8775], ["Hf", 0.0311, 0.6759, 0.7039], ["N", 0.6308, 0.4459, 0.8365], ["O", 0.0233, 0.5503, 0.7855], ["N", 0.6694, 0.0197, 0.9058], ["O", 0.0252, 0.2893, 0.8946], ["O", 0.8388, 0.6605, 0.7914], ["O", 0.9313, 0.5747, 0.8535], ["Ti", 0.4352, 0.294, 0.83], ["O", 0.2213, 0.237, 0.8366], ["O", 0.3388, 0.161, 0.674], ["N", 0.6043, 0.996, 0.7828], ["Ti", 0.1797, 0.5267, 0.9367], ["Ti", 0.8367, 0.8068, 0.8105], ["O", 0.4277, 0.559, 0.8484], ["O", 0.6521, 0.6588, 0.7231], ["O", 0.3497, 0.1581, 0.9609], ["O", 0.8593, 0.9674, 0.7877], ["N", 0.0095, 0.002, 0.961], ["O", 0.1368, 0.4515, 0.8458], ["O", 0.3559, 0.497, 0.7278], ["O", 0.5178, 0.3612, 0.7223], ["O", 0.9797, 0.2301, 0.795], ["O", 0.2198, 0.8203, 0.8525], ["Hf", 0.4769, 0.1081, 0.7778], ["O", 0.0764, 0.567, 0.901], ["O", 0.5207, 0.5234, 0.6736], ["N", 0.4148, 0.1065, 0.8323], ["O", 0.0111, 0.0202, 0.6757], ["O", 0.542, 0.8928, 0.8476], ["Hf", 0.2364, 0.3704, 0.8741], ["O", 0.8354, 0.6566, 0.674], ["O", 0.1801, 0.1187, 0.7786], ["O", 0.151, 0.3544, 0.9609], ["Ti", 0.1054, 0.434, 0.803], ["O", 0.6839, 0.2701, 0.7891], ["Hf", 0.7984, 0.4719, 0.8092], ["Ti", 0.0123, 0.8527, 0.9379], ["O", 0.6577, 0.8419, 0.6721], ["O", 0.2991, 0.5249, 0.9083], ["N", 0.1674, 0.8487, 0.9609], ["O", 0.9809, 0.4916, 0.6732], ["Ti", 0.1838, 0.7102, 0.7707], ["O", 0.7299, 0.7657, 0.8487], ["Ti", 0.685, 0.9023, 0.7624], ["Ti", 0.0648, 0.7095, 0.8801], ["Ti", 0.0652, 0.111, 0.8071], ["O", 0.5122, 0.0086, 0.9605], ["O", 0.4935, 0.4852, 0.9613], ["Ti", 0.2161, 0.9441, 0.8248], ["O", 0.2927, 0.66, 0.7957], ["O", 0.2234, 0.2379, 0.9145], ["O", 0.3821, 0.8654, 0.9082], ["Hf", 0.7727, 0.1425, 0.8137], ["O", 0.9158, 0.6879, 0.9073], ["N", 0.8403, 0.1694, 0.9584], ["N", 0.3686, 0.0823, 0.734], ["N", 0.995, 0.5123, 0.9594], ["Hf", 0.0129, 0.155, 0.9311], ["O", 0.2729, 0.9037, 0.787], ["O", 0.1618, 0.9195, 0.9058], ["O", 0.6179, 0.7372, 0.7895], ["O", 0.7956, 0.3437, 0.9097], ["Ti", 0.493, 0.1904, 0.7034], ["O", 0.1322, 0.3147, 0.6729], ["Hf", 0.65, 0.9894, 0.6997], ["O", 0.3545, 0.6642, 0.6742], ["O", 0.5336, 0.8239, 0.7289], ["Hf", 0.1664, 0.0003, 0.7069], ["Hf", 0.5108, 0.0382, 0.8706], ["O", 0.6362, 0.4943, 0.9134], ["Ti", 0.6951, 0.1695, 0.9357], ["N", 0.8315, 0.6748, 0.9605], ["Hf", 0.9245, 0.3797, 0.8709], ["Ti", 0.6543, 0.6581, 0.9414], ["Ti", 0.3173, 0.9661, 0.9323], ["Hf", 0.3196, 0.3176, 0.7533], ["O", 0.6774, 0.3387, 0.9608], ["O", 0.8506, 0.0611, 0.847], ["O", 0.6705, 0.3418, 0.6729], ["Ti", 0.8517, 0.514, 0.9352], ["O", 0.7023, 0.1952, 0.8561], ["O", 0.4489, 0.2951, 0.7863], ["N", 0.0309, 0.9252, 0.8257], ["O", 0.8159, 0.0272, 0.7274], ["O", 0.0416, 0.8283, 0.7318], ["O", 0.9677, 0.3206, 0.722], ["Hf", 0.4366, 0.308, 0.9247], ["Ti", 0.5383, 0.8387, 0.9267], ["O", 0.6605, 0.1817, 0.7197], ["O", 0.5068, 0.0236, 0.6727], ["Ti", 0.6725, 0.5315, 0.7033], ["O", 0.3232, 0.6693, 0.9613], ["N", 0.1598, 0.8453, 0.6758], ["Ti", 0.83, 0.3432, 0.7033], ["O", 0.4753, 0.1479, 0.9093], ["N", 0.6113, 0.7361, 0.9041], ["O", 0.241, 0.4024, 0.7837], ["O", 0.828, 0.4976, 0.7218], ["Hf", 0.4731, 0.7227, 0.8197], ["O", 0.9175, 0.9737, 0.9034], ["Ti", 0.4695, 0.6424, 0.7049], ["O", 0.1825, 0.6708, 0.7313], ["O", 0.8998, 0.3609, 0.8242], ["N", 0.6356, 0.8083, 0.9612], ["Hf", 0.6036, 0.5656, 0.8705]]}, "structure_after_r2scan": {"lattice_angstrom": [[9.228, 5.328, 0.0], [-9.228, 5.328, 0.0], [0.0, 0.0, 43.14]], "sites_fractional": [["Si", 0.998, 0.4986, 0.635], ["Si", 0.1669, 0.8355, 0.6365], ["Si", 0.0013, 0.0016, 0.6369], ["Si", 0.1628, 0.3309, 0.6356], ["Si", 0.336, 0.6662, 0.6368], ["Si", 0.3338, 0.1659, 0.6353], ["Si", 0.5023, 0.5029, 0.6355], ["Si", 0.6656, 0.8342, 0.6345], ["Si", 0.4983, 0.0022, 0.6347], ["Si", 0.6684, 0.3356, 0.6344], ["Si", 0.8348, 0.6669, 0.6357], ["Si", 0.8328, 0.1674, 0.6341], ["C", 0.1677, 0.6666, 0.6224], ["C", 0.3327, 0.0004, 0.6204], ["C", 0.1674, 0.1666, 0.6213], ["C", 0.3326, 0.4982, 0.6218], ["C", 0.4988, 0.8346, 0.6207], ["C", 0.5002, 0.3345, 0.6214], ["C", 0.6683, 0.6683, 0.6208], ["C", 0.8348, 0.0011, 0.6213], ["C", 0.6668, 0.168, 0.6204], ["C", 0.8338, 0.5011, 0.6201], ["C", 0.9995, 0.8348, 0.6215], ["C", 0.9988, 0.3335, 0.6203], ["Si", 0.1671, 0.6667, 0.5777], ["Si", 0.3329, 0.9997, 0.5769], ["Si", 0.1668, 0.1663, 0.5773], ["Si", 0.333, 0.4994, 0.5775], ["Si", 0.4992, 0.8334, 0.577], ["Si", 0.4998, 0.3335, 0.5771], ["Si", 0.6672, 0.667, 0.577], ["Si", 0.8339, 0.0, 0.5771], ["Si", 0.6668, 0.1669, 0.5767], ["Si", 0.8334, 0.5002, 0.5768], ["Si", 0.9997, 0.8337, 0.5775], ["Si", 0.9997, 0.3334, 0.5767], ["C", 0.1667, 0.5, 0.5624], ["C", 0.3333, 0.8333, 0.5624], ["C", 0.1667, 1.0, 0.5624], ["C", 0.3333, 0.3333, 0.5624], ["C", 0.5, 0.6667, 0.5624], ["C", 0.5, 0.1667, 0.5624], ["C", 0.6667, 0.5, 0.5624], ["C", 0.8333, 0.8333, 0.5624], ["C", 0.6667, 1.0, 0.5624], ["C", 0.8333, 0.3333, 0.5624], ["C", 0.0, 0.6667, 0.5624], ["C", 0.0, 0.1667, 0.5624], ["Si", 0.1667, 0.5, 0.5185], ["Si", 0.3333, 0.8333, 0.5185], ["Si", 0.1667, 1.0, 0.5185], ["Si", 0.3333, 0.3333, 0.5185], ["Si", 0.5, 0.6667, 0.5185], ["Si", 0.5, 0.1667, 0.5185], ["Si", 0.6667, 0.5, 0.5185], ["Si", 0.8333, 0.8333, 0.5185], ["Si", 0.6667, 1.0, 0.5185], ["Si", 0.8333, 0.3333, 0.5185], ["Si", 0.0, 0.6667, 0.5185], ["Si", 0.0, 0.1667, 0.5185], ["C", 0.1667, 0.6667, 0.5039], ["C", 0.3333, 0.0, 0.5039], ["C", 0.1667, 0.1667, 0.5039], ["C", 0.3333, 0.5, 0.5039], ["C", 0.5, 0.8333, 0.5039], ["C", 0.5, 0.3333, 0.5039], ["C", 0.6667, 0.6667, 0.5039], ["C", 0.8333, 0.0, 0.5039], ["C", 0.6667, 0.1667, 0.5039], ["C", 0.8333, 0.5, 0.5039], ["C", 0.0, 0.8333, 0.5039], ["C", 0.0, 0.3333, 0.5039], ["Si", 0.1667, 0.6667, 0.4601], ["Si", 0.3333, 0.0, 0.4601], ["Si", 0.1667, 0.1667, 0.4601], ["Si", 0.3333, 0.5, 0.4601], ["Si", 0.5, 0.8333, 0.4601], ["Si", 0.5, 0.3333, 0.4601], ["Si", 0.6667, 0.6667, 0.4601], ["Si", 0.8333, 0.0, 0.4601], ["Si", 0.6667, 0.1667, 0.4601], ["Si", 0.8333, 0.5, 0.4601], ["Si", 0.0, 0.8333, 0.4601], ["Si", 0.0, 0.3333, 0.4601], ["C", 1.0, 0.5, 0.4457], ["C", 0.1667, 0.8333, 0.4457], ["C", 0.0, 0.0, 0.4457], ["C", 0.1667, 0.3333, 0.4457], ["C", 0.3333, 0.6667, 0.4457], ["C", 0.3333, 0.1667, 0.4457], ["C", 0.5, 0.5, 0.4457], ["C", 0.6667, 0.8333, 0.4457], ["C", 0.5, 1.0, 0.4457], ["C", 0.6667, 0.3333, 0.4457], ["C", 0.8333, 0.6667, 0.4457], ["C", 0.8333, 0.1667, 0.4457], ["Si", 1.0, 0.5, 0.4018], ["Si", 0.1667, 0.8333, 0.4018], ["Si", 0.0, 0.0, 0.4018], ["Si", 0.1667, 0.3333, 0.4018], ["Si", 0.3333, 0.6667, 0.4018], ["Si", 0.3333, 0.1667, 0.4018], ["Si", 0.5, 0.5, 0.4018], ["Si", 0.6667, 0.8333, 0.4018], ["Si", 0.5, 1.0, 0.4018], ["Si", 0.6667, 0.3333, 0.4018], ["Si", 0.8333, 0.6667, 0.4018], ["Si", 0.8333, 0.1667, 0.4018], ["C", 0.1667, 0.6667, 0.3872], ["C", 0.3333, 0.0, 0.3872], ["C", 0.1667, 0.1667, 0.3872], ["C", 0.3333, 0.5, 0.3872], ["C", 0.5, 0.8333, 0.3872], ["C", 0.5, 0.3333, 0.3872], ["C", 0.6667, 0.6667, 0.3872], ["C", 0.8333, 0.0, 0.3872], ["C", 0.6667, 0.1667, 0.3872], ["C", 0.8333, 0.5, 0.3872], ["C", 0.0, 0.8333, 0.3872], ["C", 0.0, 0.3333, 0.3872], ["H", 0.1667, 0.6667, 0.3624], ["H", 0.3333, 0.0, 0.3624], ["H", 0.1667, 0.1667, 0.3624], ["H", 0.3333, 0.5, 0.3624], ["H", 0.5, 0.8333, 0.3624], ["H", 0.5, 0.3333, 0.3624], ["H", 0.6667, 0.6667, 0.3624], ["H", 0.8333, 0.0, 0.3624], ["H", 0.6667, 0.1667, 0.3624], ["H", 0.8333, 0.5, 0.3624], ["H", 0.0, 0.8333, 0.3624], ["H", 0.0, 0.3333, 0.3624], ["Si", 0.9984, 0.5003, 0.9992], ["Si", 0.1665, 0.8331, 0.0004], ["Si", 0.0008, 0.9975, 0.9999], ["Si", 0.164, 0.3354, 0.9995], ["Si", 0.3319, 0.6671, 0.0001], ["Si", 0.3348, 0.1627, 0.9991], ["Si", 0.4968, 0.4943, 0.0003], ["Si", 0.6626, 0.8292, 1.0], ["Si", 0.5026, 0.0002, 0.9996], ["Si", 0.6687, 0.3331, 0.9995], ["Si", 0.8338, 0.6672, 0.0007], ["Si", 0.836, 0.1655, 0.9986], ["C", 0.1659, 0.6657, 0.0145], ["C", 0.3352, 0.999, 0.0144], ["C", 0.1688, 0.1687, 0.0131], ["C", 0.3327, 0.4997, 0.0138], ["C", 0.4982, 0.8329, 0.0144], ["C", 0.4999, 0.3302, 0.014], ["C", 0.6638, 0.6628, 0.0146], ["C", 0.8324, 0.9975, 0.0139], ["C", 0.6686, 0.1665, 0.0137], ["C", 0.8325, 0.4995, 0.0145], ["C", 0.0003, 0.8324, 0.0155], ["C", 0.9989, 0.3333, 0.0144], ["Si", 0.1663, 0.6664, 0.0582], ["Si", 0.3338, 0.9998, 0.0582], ["Si", 0.1672, 0.1673, 0.0577], ["Si", 0.333, 0.4999, 0.0581], ["Si", 0.4993, 0.8333, 0.0583], ["Si", 0.5001, 0.3326, 0.0581], ["Si", 0.6662, 0.6658, 0.0584], ["Si", 0.833, 0.9995, 0.0579], ["Si", 0.6672, 0.1666, 0.0579], ["Si", 0.8332, 0.4998, 0.0583], ["Si", 0.9998, 0.833, 0.0586], ["Si", 0.9994, 0.3332, 0.0581], ["C", 0.1667, 0.5, 0.0728], ["C", 0.3333, 0.8333, 0.0728], ["C", 0.1667, 1.0, 0.0728], ["C", 0.3333, 0.3333, 0.0728], ["C", 0.5, 0.6667, 0.0728], ["C", 0.5, 0.1667, 0.0728], ["C", 0.6667, 0.5, 0.0728], ["C", 0.8333, 0.8333, 0.0728], ["C", 0.6667, 1.0, 0.0728], ["C", 0.8333, 0.3333, 0.0728], ["C", 0.0, 0.6667, 0.0728], ["C", 0.0, 0.1667, 0.0728], ["Si", 0.1667, 0.5, 0.1167], ["Si", 0.3333, 0.8333, 0.1167], ["Si", 0.1667, 1.0, 0.1167], ["Si", 0.3333, 0.3333, 0.1167], ["Si", 0.5, 0.6667, 0.1167], ["Si", 0.5, 0.1667, 0.1167], ["Si", 0.6667, 0.5, 0.1167], ["Si", 0.8333, 0.8333, 0.1167], ["Si", 0.6667, 1.0, 0.1167], ["Si", 0.8333, 0.3333, 0.1167], ["Si", 0.0, 0.6667, 0.1167], ["Si", 0.0, 0.1667, 0.1167], ["C", 0.1667, 0.6667, 0.1313], ["C", 0.3333, 0.0, 0.1313], ["C", 0.1667, 0.1667, 0.1313], ["C", 0.3333, 0.5, 0.1313], ["C", 0.5, 0.8333, 0.1313], ["C", 0.5, 0.3333, 0.1313], ["C", 0.6667, 0.6667, 0.1313], ["C", 0.8333, 0.0, 0.1313], ["C", 0.6667, 0.1667, 0.1313], ["C", 0.8333, 0.5, 0.1313], ["C", 0.0, 0.8333, 0.1313], ["C", 0.0, 0.3333, 0.1313], ["Si", 0.1667, 0.6667, 0.1751], ["Si", 0.3333, 0.0, 0.1751], ["Si", 0.1667, 0.1667, 0.1751], ["Si", 0.3333, 0.5, 0.1751], ["Si", 0.5, 0.8333, 0.1751], ["Si", 0.5, 0.3333, 0.1751], ["Si", 0.6667, 0.6667, 0.1751], ["Si", 0.8333, 0.0, 0.1751], ["Si", 0.6667, 0.1667, 0.1751], ["Si", 0.8333, 0.5, 0.1751], ["Si", 0.0, 0.8333, 0.1751], ["Si", 0.0, 0.3333, 0.1751], ["C", 1.0, 0.5, 0.1896], ["C", 0.1667, 0.8333, 0.1896], ["C", 0.0, 0.0, 0.1896], ["C", 0.1667, 0.3333, 0.1896], ["C", 0.3333, 0.6667, 0.1896], ["C", 0.3333, 0.1667, 0.1896], ["C", 0.5, 0.5, 0.1896], ["C", 0.6667, 0.8333, 0.1896], ["C", 0.5, 1.0, 0.1896], ["C", 0.6667, 0.3333, 0.1896], ["C", 0.8333, 0.6667, 0.1896], ["C", 0.8333, 0.1667, 0.1896], ["Si", 1.0, 0.5, 0.2335], ["Si", 0.1667, 0.8333, 0.2335], ["Si", 0.0, 0.0, 0.2335], ["Si", 0.1667, 0.3333, 0.2335], ["Si", 0.3333, 0.6667, 0.2335], ["Si", 0.3333, 0.1667, 0.2335], ["Si", 0.5, 0.5, 0.2335], ["Si", 0.6667, 0.8333, 0.2335], ["Si", 0.5, 1.0, 0.2335], ["Si", 0.6667, 0.3333, 0.2335], ["Si", 0.8333, 0.6667, 0.2335], ["Si", 0.8333, 0.1667, 0.2335], ["C", 0.1667, 0.6667, 0.2481], ["C", 0.3333, 0.0, 0.2481], ["C", 0.1667, 0.1667, 0.2481], ["C", 0.3333, 0.5, 0.2481], ["C", 0.5, 0.8333, 0.2481], ["C", 0.5, 0.3333, 0.2481], ["C", 0.6667, 0.6667, 0.2481], ["C", 0.8333, 0.0, 0.2481], ["C", 0.6667, 0.1667, 0.2481], ["C", 0.8333, 0.5, 0.2481], ["C", 0.0, 0.8333, 0.2481], ["C", 0.0, 0.3333, 0.2481], ["H", 0.1667, 0.6667, 0.2729], ["H", 0.3333, 0.0, 0.2729], ["H", 0.1667, 0.1667, 0.2729], ["H", 0.3333, 0.5, 0.2729], ["H", 0.5, 0.8333, 0.2729], ["H", 0.5, 0.3333, 0.2729], ["H", 0.6667, 0.6667, 0.2729], ["H", 0.8333, 0.0, 0.2729], ["H", 0.6667, 0.1667, 0.2729], ["H", 0.8333, 0.5, 0.2729], ["H", 0.0, 0.8333, 0.2729], ["H", 0.0, 0.3333, 0.2729], ["O", 0.1522, 0.1787, 0.7241], ["Ti", 0.7708, 0.9209, 0.878], ["O", 0.8284, 0.1655, 0.6732], ["Ti", 0.0081, 0.1863, 0.7023], ["O", 0.4292, 0.348, 0.8777], ["Hf", 0.0336, 0.6727, 0.7037], ["N", 0.6335, 0.4352, 0.8362], ["O", 0.03, 0.5416, 0.785], ["N", 0.6729, 0.014, 0.9056], ["O", 0.0266, 0.2794, 0.8939], ["O", 0.8448, 0.652, 0.7911], ["O", 0.9349, 0.5666, 0.8528], ["Ti", 0.4387, 0.2851, 0.8294], ["O", 0.2267, 0.2273, 0.8365], ["O", 0.3387, 0.1575, 0.6738], ["N", 0.6073, 0.9845, 0.7823], ["Ti", 0.1821, 0.5196, 0.9365], ["Ti", 0.8417, 0.7977, 0.8102], ["O", 0.4331, 0.5507, 0.848], ["O", 0.6551, 0.6568, 0.7229], ["O", 0.351, 0.1551, 0.961], ["O", 0.8667, 0.956, 0.7865], ["N", 0.0079, 0.9939, 0.9606], ["O", 0.1403, 0.4415, 0.8453], ["O", 0.3604, 0.4922, 0.7281], ["O", 0.5197, 0.3569, 0.722], ["O", 0.9824, 0.2191, 0.795], ["O", 0.2244, 0.8141, 0.8525], ["Hf", 0.4802, 0.0999, 0.7768], ["O", 0.0825, 0.5588, 0.8996], ["O", 0.5212, 0.5197, 0.6737], ["N", 0.4212, 0.0986, 0.8316], ["O", 0.0104, 0.0173, 0.6755], ["O", 0.5425, 0.8825, 0.8478], ["Hf", 0.2399, 0.3612, 0.8737], ["O", 0.8358, 0.6541, 0.6739], ["O", 0.1871, 0.1095, 0.7785], ["O", 0.153, 0.3485, 0.9608], ["Ti", 0.1096, 0.4236, 0.8026], ["O", 0.6872, 0.2598, 0.7889], ["Hf", 0.8017, 0.4623, 0.8085], ["Ti", 0.0143, 0.8455, 0.9378], ["O", 0.6576, 0.8399, 0.6722], ["O", 0.3007, 0.5149, 0.9083], ["N", 0.1684, 0.8429, 0.9606], ["O", 0.982, 0.4891, 0.6732], ["Ti", 0.1903, 0.7023, 0.7703], ["O", 0.7392, 0.7567, 0.8493], ["Ti", 0.6885, 0.8911, 0.7618], ["Ti", 0.0669, 0.6994, 0.8794], ["Ti", 0.0698, 0.1016, 0.8063], ["O", 0.5136, 0.0057, 0.9605], ["O", 0.4957, 0.4816, 0.9614], ["Ti", 0.222, 0.9373, 0.8245], ["O", 0.2998, 0.6524, 0.7952], ["O", 0.226, 0.2297, 0.9144], ["O", 0.3846, 0.8582, 0.9081], ["Hf", 0.7752, 0.1341, 0.813], ["O", 0.9212, 0.6784, 0.9074], ["N", 0.8433, 0.1655, 0.9583], ["N", 0.3684, 0.0779, 0.7335], ["N", 0.9971, 0.5075, 0.959], ["Hf", 0.0158, 0.1482, 0.9308], ["O", 0.2769, 0.8961, 0.7864], ["O", 0.1653, 0.9135, 0.9058], ["O", 0.6237, 0.729, 0.7902], ["O", 0.7993, 0.337, 0.9096], ["Ti", 0.4929, 0.1848, 0.7027], ["O", 0.1338, 0.3126, 0.673], ["Hf", 0.6499, 0.9853, 0.7001], ["O", 0.3543, 0.6602, 0.6743], ["O", 0.5339, 0.8178, 0.7288], ["Hf", 0.1649, 0.9964, 0.7065], ["Hf", 0.5147, 0.0303, 0.8703], ["O", 0.6401, 0.4889, 0.9135], ["Ti", 0.6979, 0.1631, 0.9356], ["N", 0.8337, 0.6699, 0.9603], ["Hf", 0.9266, 0.3704, 0.8704], ["Ti", 0.6558, 0.6525, 0.9413], ["Ti", 0.3191, 0.9597, 0.9318], ["Hf", 0.3255, 0.3097, 0.7523], ["O", 0.6781, 0.335, 0.9607], ["O", 0.8504, 0.0488, 0.8462], ["O", 0.671, 0.3388, 0.6729], ["Ti", 0.8513, 0.5059, 0.9355], ["O", 0.7064, 0.1865, 0.8557], ["O", 0.454, 0.2863, 0.7856], ["N", 0.0359, 0.9165, 0.8254], ["O", 0.8169, 0.0205, 0.7272], ["O", 0.0429, 0.8244, 0.7313], ["O", 0.9677, 0.3159, 0.7222], ["Hf", 0.44, 0.3015, 0.9247], ["Ti", 0.542, 0.8328, 0.9259], ["O", 0.6601, 0.1776, 0.72], ["O", 0.5069, 0.0196, 0.6729], ["Ti", 0.6746, 0.5288, 0.7028], ["O", 0.3232, 0.6631, 0.9613], ["N", 0.1593, 0.8419, 0.6757], ["Ti", 0.8313, 0.3391, 0.7031], ["O", 0.4775, 0.1408, 0.9092], ["N", 0.6137, 0.7288, 0.9038], ["O", 0.2444, 0.391, 0.7837], ["O", 0.8294, 0.4943, 0.7215], ["Hf", 0.4777, 0.7149, 0.8196], ["O", 0.923, 0.9665, 0.9028], ["Ti", 0.4695, 0.6373, 0.7045], ["O", 0.1857, 0.6662, 0.7308], ["O", 0.9036, 0.3526, 0.8237], ["N", 0.6382, 0.8037, 0.9608], ["Hf", 0.6084, 0.5569, 0.8703]]}, "definitions": "The barrier for holes is the channel's valence edge less the insulator's, and that for electrons is the insulator's conduction edge less the channel's. By our own rule, the glass's valence edge passes over one filled level for every 20 anions, which in oxides usually puts it 0.2 to 0.7 eV under the highest, and with nitrogen can put it further. Its conduction edge passes over up to as many empty levels that are spread over fewer than ten atoms.", "run_times": ["r²SCAN and HSE06 on the channel's crystal (8 atoms): 8 s on 16 vCPUs (Intel Xeon).", "melt, quench and vibrations of the glass with PET-MAD, 6 runs (104 atoms): 2,111 to 2,262 s each on 4 vCPUs (AMD EPYC).", "r²SCAN relaxation of the glass in the DFT code, 6 runs (104 atoms): 177 to 877 s each on 16 vCPUs (AMD EPYC, Intel Xeon).", "levels of the glass in the DFT code, once with HSE06 and twice with dielectric-dependent PBE0, 6 runs (104 atoms): 385 to 1,168 s each on 16 vCPUs (AMD EPYC, Intel Xeon).", "melt and quench of the insulator on the channel with PET-MAD, 10 runs (278 atoms): 1,359 to 2,768 s each on 16 vCPUs (AMD EPYC).", "r²SCAN relaxation of the stack in the DFT code, 10 runs (374 atoms): 246 to 923 s each on 16 vCPUs (AMD EPYC, Intel Xeon)."]}